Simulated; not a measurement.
{"formula": "NiTi(PO4)2", "space_group": "R3", "property": "Bader charges", "method": {"name": "r²SCAN+U (U = 2.4 eV on Ni and 1.4 eV on Ti), with Bader's analysis of the density", "program": "our DFT code", "known_error": "In our tests on over 100 crystals, our DFT code's and VASP's mean charges of an element differed by 0.01 e in the median, and by about 0.3 e at most, in perchlorates, where our DFT code's match a calculation with all the electrons."}, "notes": ["Sites are numbered by element in the order of the structure's list, and are given only where an element's atoms differ by 0.05 e or more.", "A Bader charge is not an oxidation state: in a salt it's usually smaller, and in an alloy it also counts how the atoms share the space.", "Our own script averages the atoms' charges, and gives any maximum of the density on a bond between two like atoms of a non-metal or metalloid to those atoms.", "The remaining notes are on the crystal's structure and ground state.", "In our tests on oxides of divalent Mn or Ni, the gap in r²SCAN with a U was mostly too narrow, by up to 1.8 eV.", "r²SCAN+U can choose the wrong magnetic order, or give one to a crystal that really has none."], "values": {"mean_charges_e": {"Ni": 1.47, "Ti": 2.48, "P": 3.9, "O": -1.47}, "charges_of_unlike_sites_e": {"O1": -1.42, "O2": -1.44, "O3": -1.47, "O4": -1.48, "O5": -1.52, "O6": -1.44, "O7": -1.5, "O8": -1.47}, "mean_basin_volumes_Å3": {"Ni": 9.7, "Ti": 6.8, "P": 2.8, "O": 14.9}}, "structure": {"cell": {"a": 8.543, "c": 20.365}, "sites": [["Ni", "3a", 0, 0, 0], ["Ni", "3a", 0, 0, 0.1381], ["Ni", "3a", 0, 0, 0.4992], ["Ti", "3a", 0, 0, 0.3527], ["Ti", "3a", 0, 0, 0.6427], ["Ti", "3a", 0, 0, 0.8556], ["P", "9b", 0.0379, 0.6681, 0.4149], ["P", "9b", 0.0387, 0.3714, 0.9121], ["O", "9b", 0.0062, 0.1923, 0.3073], ["O", "9b", 0.0044, 0.8109, 0.8096], ["O", "9b", 0.0196, 0.1822, 0.9234], ["O", "9b", 0.0177, 0.8373, 0.4236], ["O", "9b", 0.1303, 0.4626, 0.8504], ["O", "9b", 0.1592, 0.6924, 0.3556], ["O", "9b", 0.1659, 0.6895, 0.7357], ["O", "9b", 0.1641, 0.4907, 0.2425]], "relaxed_in": "r²SCAN+U (U = 2.4 eV on Ni and 1.4 eV on Ti)", "starting_structure": "a calculated one from the Materials Project"}, "ground_state": {"method": "r²SCAN+U", "program": "our DFT code", "energy_above_hull_meV_per_atom": 23, "magnetic_order": "antiferromagnetic"}, "run_times": {"this_property": ["Our DFT code, r²SCAN+U single point with Bader charges (72 atoms, 49 k-points, spin-polarised): 2.6 min on 16 vCPUs (AMD EPYC)."]}}